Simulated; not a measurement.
{"material": "amorphous Zr₇₇Ti₂₃ oxide", "nominal_atomic_percent": {"O": 66.67, "Ti": 7.67, "Zr": 25.67}, "how_its_cells_were_made": "The learned potential PET-MAD-S 1.6 cooled 6 melts of about 102 atoms (starting temperature 3500 to 3900 K) at 79 to 240 K/ps, with its pressure corrected to DFT's, to 45% of their starting temperature, and then to 300 K in a few ps. VASP, in r²SCAN+rVV10 without spin, then relaxed each glass's atoms and volume at 0 K. Springs kept the hot anions from pairing. So fast a quench leaves more disorder than a real glass has, and the composition may really crystallise or unmix.", "cell": "Number 4 of 6. One cell's values scatter about the glass's.", "atoms_in_the_cell": {"O": 68, "Ti": 8, "Zr": 26}, "structure": {"method": "A learned potential's quench, last relaxed in r²SCAN+rVV10 by our DFT code.", "cubic_cell_side_angstrom": 10.563, "positions_angstrom": {"O": [[0.24, 8.27, 8.2], [8.6, 3.17, 1.3], [10.54, 4.02, 5.89], [0.88, 3.73, 0.39], [1.18, 1.76, 6.21], [8.21, 6.37, 3.82], [2.6, 6.54, 2.42], [5.04, 2.24, 0.58], [4.55, 2.58, 4.4], [3.34, 9.91, 4.94], [8.81, 2.86, 9.39], [2.57, 4.01, 6.49], [0.83, 9.49, 0.04], [8.02, 1.06, 7.6], [3.45, 4.13, 1.54], [5.24, 6.18, 7.64], [4.04, 1.08, 2.59], [2.72, 3.84, 9.12], [8.1, 3.71, 6.87], [4.3, 10.02, 0.28], [10.02, 9.69, 4.78], [5.12, 4.96, 3.46], [10.31, 5.31, 8.48], [9.41, 1.72, 5.12], [4.25, 1.51, 6.71], [2.17, 6.17, 7.99], [2.98, 8.27, 9.63], [7.26, 1.16, 0.1], [6.41, 4.29, 1.22], [0.62, 2.1, 8.76], [5.93, 9.93, 3.26], [5.99, 8.6, 8.9], [6.68, 1.75, 2.63], [9.54, 0.72, 1.81], [4.79, 6.46, 10.3], [8.11, 8.87, 7.53], [2.15, 3.91, 3.91], [1.43, 6.2, 0.23], [0.34, 5.86, 4.0], [7.57, 5.93, 9.18], [9.96, 6.69, 6.13], [6.29, 3.41, 8.85], [2.52, 9.23, 2.49], [1.41, 8.12, 5.04], [4.04, 8.36, 7.35], [3.09, 6.18, 5.17], [8.77, 8.01, 10.0], [4.73, 7.76, 2.48], [10.49, 3.13, 3.05], [6.92, 1.39, 5.25], [5.28, 7.6, 4.92], [2.09, 10.31, 7.7], [8.5, 8.76, 2.71], [9.66, 5.51, 1.67], [1.41, 0.95, 3.95], [10.17, 0.07, 7.11], [9.48, 0.12, 9.75], [7.73, 8.5, 5.11], [8.0, 3.93, 3.77], [1.66, 1.37, 1.07], [5.99, 10.01, 6.27], [6.84, 6.62, 1.7], [7.09, 9.34, 0.59], [0.21, 8.08, 2.08], [5.62, 3.95, 6.45], [7.59, 6.25, 6.67], [5.78, 0.6, 8.68], [3.29, 1.31, 9.27]], "Ti": [[1.22, 5.0, 9.46], [3.72, 6.99, 8.51], [7.14, 2.95, 10.49], [6.63, 4.95, 7.77], [8.06, 5.07, 2.22], [2.35, 0.46, 2.48], [0.49, 9.92, 8.7], [0.89, 2.78, 4.55]], "Zr": [[4.06, 10.0, 8.82], [5.17, 3.07, 2.52], [1.26, 10.16, 5.66], [9.45, 9.32, 1.03], [5.75, 0.25, 1.31], [6.21, 2.02, 7.16], [5.03, 0.54, 4.71], [2.54, 2.25, 7.62], [6.68, 7.99, 3.38], [1.99, 8.08, 0.88], [6.16, 8.04, 6.69], [3.0, 2.64, 0.16], [6.74, 7.35, 10.35], [8.76, 5.04, 5.38], [1.07, 4.99, 2.27], [7.5, 10.18, 9.13], [1.31, 5.79, 6.03], [9.18, 7.04, 8.13], [8.33, 10.32, 5.89], [4.11, 4.37, 5.22], [3.35, 7.94, 4.12], [4.57, 5.92, 1.69], [9.9, 7.8, 3.99], [9.71, 2.31, 7.33], [8.62, 2.02, 3.24], [10.07, 2.08, 0.2]]}}, "density": {"method": "The volume that VASP's r²SCAN+rVV10 gave after the learned potential's quench.", "known_error": "It was 4% from the measured density (root mean square) in 45 oxide glasses and dense films.", "g_per_cm3": 5.41}, "thermal_conductivity": {"method": "Calculated by the harmonic theory of Allen and Feldman, in r²SCAN+rVV10 without spin, by our plane-wave PAW DFT code. That relaxed the cell's atoms again at its volume, to 0.003 eV/Å, and found its force constants by perturbation theory, at 500 eV and Γ. They were interpolated to 4×4×4 wavevectors, with the long-ranged forces of the Born charges. A mode's diffusivity sums its couplings to the others by the heat flux, and we gave that sum's delta function a Gaussian's standard deviation of 1.2 meV, which is four spacings of the lower half of the modes. The modes have Bose–Einstein statistics, and the structure is frozen at every temperature. Anharmonicity, the long free paths of sound waves, any electrons' heat and a film's interfaces are left out.", "known_error": "It usually reads low, and it failed its check on films. For about 55 bulk oxide glasses at room temperature, it gave a median 0.8 of the measured value, and 0.65 to 1.1 for eight in ten. About a quarter of those were measured as diffusivities, which we multiplied by our own heat capacities. For 19 oxide and nitride films the median was 0.8 too, but that range was 0.5 to 1.6, and it predicted the changes between one laboratory's films no better than assuming none. In–Zn and In–Ga–Zn oxides read 0.45 to 0.75, and no oxide of Hf or Zr could be checked. Other temperatures are nearly unchecked, and the cold values can be much lower still, as Si₃N₄'s was at 100 K.", "at_300_k_w_per_m_k": 1.11, "along_x_y_and_z_at_300_k_w_per_m_k": [1.06, 1.16, 1.12], "by_temperature_w_per_m_k": {"100 K": 0.504, "150 K": 0.739, "200 K": 0.91, "250 K": 1.03, "300 K": 1.11, "400 K": 1.22, "500 K": 1.28, "600 K": 1.31}}, "dielectric_response": {"method": "Perturbation theory in r²SCAN+rVV10 by our DFT code, on a shifted 2×2×2 mesh, with the ions' part from the harmonic modes at Γ. One soft mode can dominate that part in a cell.", "known_error": "These weren't themselves checked against measurements. In 356 oxide cells both constants were a median 2% above those of a method in VASP, whose static constant erred by about 25% against measured oxides. That one was 1.6 to 1.8 times too high for five of nine films with much La or Zr, and only 0.4 to 0.6 of the four highest measured constants, those of Nb₂O₅, SrTa₂O₆, LaLuO₃ and a bismuth borate.", "electronic_dielectric_constant": 5.14, "static_dielectric_constant": 26.9, "mean_born_charges_e": {"O": -2.6, "Ti": 4.86, "Zr": 5.32}}, "notes_on_the_results": {"remarks": ["2 of the 6 melts showed Bragg peaks at first, and ended amorphous only when cooled again, faster."]}, "run_times": ["r²SCAN+rVV10 relaxation, perturbation theory with a field and Allen–Feldman sums in our DFT code (102 atoms): 532 s on 16 vCPUs (AMD EPYC)."]}